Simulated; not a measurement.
{"formula": "CaHf(SO4)3", "space_group": "R3c", "property": "large polarons", "method": {"name": "r²SCAN, by Fröhlich's model and Feynman's solution of it, from the band masses, the Born charges and the vibrations at Γ", "program": "dft", "known_error": "In our tests on six simple semiconductors and halides, the electrons' coupling lay within 20% of the value that follows from measurements in five (listed by Devreese, arXiv:cond-mat/0004497) and was half of it in CuCl (whose measured phonon we took from memory), and holes, edges of d or f bands and compounds of Pb, Bi or Po weren't tested."}, "notes": ["Spin–orbit coupling is left out. Where an edge is made of the levels of Hf, other than s levels, it can change that carrier's mass severalfold, and the other values change with the mass.", "Masses are in electron masses, at the polar phonons' energy from each band edge, and α is the Fröhlich coupling. The model leaves out short-range forces, which can trap a carrier whatever its α.", "Here k is in the reciprocal vectors of the cell that is given.", "The remaining notes are on the crystal's structure and ground state.", "The gap in r²SCAN is typically 20 to 30% too narrow, by our tests."], "structure": {"cell": {"a": 8.948, "c": 23.542}, "sites": [["Ca", "6a", 0, 0, -0.0015], ["Hf", "6a", 0, 0, 0.2103], ["S", "18b", 0.0702, 0.3718, 0.2763], ["O", "18b", 0.0279, 0.207, 0.5617], ["O", "18b", 0.0786, 0.2126, 0.2616], ["O", "18b", 0.0914, 0.4363, 0.6277], ["O", "18b", 0.194, 0.452, 0.3253]], "relaxed_in": "r²SCAN", "starting_structure": "a calculated one from the Materials Project"}, "values": {"electron_frohlich_coupling": 8.06, "electron_polaron_binding_meV": null, "electron_polaron_mass_m_e": null, "hole_frohlich_coupling": 12.8, "hole_polaron_binding_meV": null, "hole_polaron_mass_m_e": null, "mean_longitudinal_polar_phonon_meV": 67}, "ground_state": {"method": "r²SCAN", "program": "dft", "energy_above_hull_meV_per_atom": 0, "magnetic_order": "none"}, "notes_on_the_results": {"notes": ["ε∞ is 2.42 and ε₀ is 6.63, and 1/ε∞ − 1/ε₀, as a mean over directions, is 0.262. The longitudinal polar modes that screen most lie between 35 and 164 meV. One mean stands for them only roughly.", "Electrons, at the zone-boundary point k = (0, 0.5, 1): the conductivity mass is 4.7, and α uses ⟨√m⟩² = 4.1. Summed over the polar modes, α is 8.06, and with a mean phonon of 67 meV the length √(ħ/2mω) is 3.7 Å. The polaron is bound by 656 meV, and its mass is 270. With the band's anisotropy, the coupling adds to the polaron's mass, to first order, as α = 10.32 would in a round band. By direction and band, the masses run from about 1.7 to 25 or more, so one mass stands for them only roughly. The polaron's binding and mass count as no value, since so strongly coupled a carrier may well trap itself and hop, which a large polaron's model doesn't describe. Many carriers would lie further from the edge than the band was followed, so the conductivity mass and the polaron's mass are rough. At Γ the conduction bands are within 0.04 eV of this edge, which a parabola with that conductivity mass wouldn't be, so the electrons' values are rough.", "Holes, at Γ: the conductivity mass is 14, and α uses ⟨√m⟩² = 11, over 2 bands. Summed over the polar modes, α is 12.85, and with a mean phonon of 67 meV the length √(ħ/2mω) is 2.3 Å. The polaron is bound by 1360 meV, and its mass is 6400. With the band's anisotropy, the coupling adds to the polaron's mass, to first order, as α = 14.74 would in a round band. The bands' mixing, which is left out, would make the polaron heavier. By direction and band, the masses run from about 3.4 to 19 or more, so one mass stands for them only roughly. The polaron's binding and mass count as no value, since so strongly coupled a carrier may well trap itself and hop, which a large polaron's model doesn't describe. Many carriers would lie further from the edge than the band was followed, so the conductivity mass and the polaron's mass are rough.", "Each band within 0.12 eV of an edge is calculated out to 0.4 Å⁻¹ from it, and interpolated smoothly between the calculated directions. The conductivity mass is from the carriers' mean squared speed in those bands, by Boltzmann's weights. Their kT is set to two fifths of the phonons' energy, so that a parabolic band's current would be carried at that energy.", "For the coupling and the range of masses, a band is taken as a parabola in each direction, which understates α and the polaron's mass where it flattens further out. Where it doesn't reach the phonons' energy, the parabola is fitted where it comes nearest to that, and is rough. In the coupling, a split-off band counts by its Boltzmann factor at 300 K, or is left out if it's over 0.04 eV away and flat in some direction. A polaron's mass is the conductivity mass times the factor that Feynman's whole solution gives for the ellipsoid that best fits its band."]}, "run_times": {"this_property": ["r²SCAN DFPT Γ-point phonons, permittivity and Born charges with their ground state (34 atoms, 16 k-points, further k-points of its own for the field's response): 2.3 min on 16 vCPUs (Intel Xeon).", "r²SCAN single point with band energies, 2 runs (34 atoms, 16 k-points): 64 s (bands at 56 k-points) and 79 s (bands at 98 k-points) on 16 vCPUs (Intel Xeon).", "Together these used 75 vCPU-minutes."]}}